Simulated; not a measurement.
{"formula": "Rb7Au5O2", "space_group": "Immm", "property": "surface energy and band edges", "of": {"face": "(1 0 1)", "termination": "half a plane of Rb, with Au at 0.82 Å beneath it as cut"}, "method": {"name": "r²SCAN on a slab, with HSE06 for the band edges that are marked so", "program": "dft", "known_error": "In our tests on ten faces, ionisation energies were on average 0.4 eV off in HSE06 and 0.8 in r²SCAN, and up to 1.1 and 1.7 too low (MgO), and seven faces' affinities 0.3 and 0.4 eV off on average, and up to 0.9 and 1.2; the surface energy is untested."}, "notes": ["The cut leaves half of one plane on each side, and a face that ends in a whole plane can have very different values.", "The cut breaks 17.1 Rb–Au (3.54 to 3.86 Å) and 2.4 Rb–O (2.84 Å) bonds per nm², besides 2.4 Rb–Au (3.46 Å) contacts, for the two new faces together.", "The slab is bare and stoichiometric. A learned potential (PET-OMat) chose its cut and starting positions, from which r²SCAN relaxed it, with its middle held. A reconstruction may have been missed.", "The remaining notes are on the crystal's structure and ground state.", "In an intermetallic compound, boride, carbide or silicide of a transition metal, the gap in r²SCAN can be too wide as well as too narrow.", "With spin–orbit coupling a gap in r²SCAN is usually too narrow, so it needn't be nearer the real one than the gap without."], "values": {"surface_energy_J_per_m2": 0.23, "ionisation_energy_eV": 2.4, "electron_affinity_eV": 1.57, "ionisation_energy_hse06_eV": 3.09, "electron_affinity_hse06_eV": 1.49, "gap_at_face_eV": 0.83, "tensile_surface_stress_averaged_over_directions_N_per_m": -0.3, "outer_atoms_move_out_from_slab_middle_A": {"Rb": -0.3}}, "structure": {"cell": {"a": 5.681, "b": 9.345, "c": 16.535}, "sites": [["Rb", "2a", 0, 0, 0], ["Rb", "4h", 0, 0.2108, 0.5], ["Rb", "8l", 0, 0.278, 0.1669], ["Au", "2d", 0.5, 0, 0.5], ["Au", "4i", 0, 0, 0.3079], ["Au", "4j", 0.5, 0, 0.1523], ["O", "4g", 0, 0.2849, 0]], "relaxed_in": "r²SCAN", "starting_structure": "a measured one from the Crystallography Open Database", "slab": {"atoms": 42, "thickness_A": 16.1, "surface_cell": {"a": 9.34, "b": 9.91, "gamma": 118.1}}}, "ground_state": {"method": "r²SCAN", "program": "dft", "energy_above_hull_meV_per_atom": 4, "magnetic_order": "none"}, "notes_on_the_results": {"notes": ["Relaxing forms new Au–Au bonds of 2.95 Å.", "The values leave out spin–orbit coupling, which takes the crystal's gap from 0.83 to 0.71 eV, and can move both band edges.", "Another cut of this face gives 0.24 J/m², as the mean of its two sides."]}, "run_times": {"this_property": ["The learned potential PET-OMat, first guess at the structure, which DFT may not use (14 atoms): 9 s on 4 vCPUs (AMD EPYC).", "The learned potential PET-OMat, screening and relaxations of candidate slabs, 3 runs (at most 128 atoms): from 42 s (1 face) to 6.5 min (16 faces) on 16 vCPUs, summing to 8.7 min.", "r²SCAN relaxation in a fixed cell, 8 runs (cell with vacuum): from 27 s (28 atoms, 9 k-points, 6 steps) to 3.4 min (84 atoms, 6 k-points, 7 steps) on 16 vCPUs, summing to 9.5 min.", "r²SCAN single point, 8 runs: from 41 s (14 atoms, 63 k-points) to 2.1 min (56 atoms, 2 k-points, cell with vacuum) on 4 vCPUs (Intel Xeon), summing to 8.8 min.", "r²SCAN single point, 8 runs (cell with vacuum): from 19 s (42 atoms, 15 k-points) to 57 s (56 atoms, 6 k-points) on 16 vCPUs, summing to 4.6 min.", "r²SCAN single point with band energies, 4 runs (cell with vacuum): from 54 s (42 atoms, 15 k-points, bands at 18 k-points) to 2.8 min (84 atoms, 6 k-points, bands at 12 k-points) on 16 vCPUs (Intel Xeon), summing to 5.9 min.", "r²SCAN single point with band energies (14 atoms, 45 k-points, bands at 1 k-point): 25 s on 4 vCPUs (Intel Xeon).", "HSE06 single point with band energies (14 atoms, 45 k-points, bands at 5 k-points): 42 s on 16 vCPUs (Intel Xeon).", "HSE06 single point, 4 runs (cell with vacuum): from 49 s (28 atoms, 6 k-points) to 2.2 min (56 atoms, 2 k-points) on 16 vCPUs (Intel Xeon), summing to 5.3 min.", "Together these used 9.9 vCPU-hours.", "These runs were for 4 cuts of its faces together."]}}